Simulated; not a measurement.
{"formula": "SrSn2As2", "space_group": "R-3m", "property": "vacancy", "of": {"defect": "Sn vacancy", "charge": 0}, "method": {"name": "r²SCAN+rVV10 supercell, relaxed in a fixed cell", "program": "dft", "known_error": "In 25 pure metals the vacancy's energy was 0.3 eV from the measured one on average and up to 1.1 eV off; no alloy or metallic compound was checked, and of magnetic compounds only two oxides, whose O vacancies were 0.3 and 0.9 eV too high."}, "notes": ["The values leave out spin–orbit coupling."], "caution": "The crystal's structure or ground state is in some doubt; see the notes after the results.", "structure": {"cell": {"a": 4.225, "c": 26.698}, "sites": [["Sr", "3a", 0, 0, 0], ["Sn", "6c", 0, 0, 0.2088], ["As", "6c", 0, 0, 0.4072]], "relaxed_in": "r²SCAN+rVV10", "starting_structure": "a measured one from the Crystallography Open Database"}, "values": {"formation_energy_with_its_atom_put_in_its_element_eV": null, "element_as": null, "change_of_net_moment_muB": null}, "ground_state": {"method": "r²SCAN+rVV10", "program": "dft", "energy_above_hull_meV_per_atom": 0, "magnetic_order": "none"}, "notes_on_the_results": {"notes": ["Its energy isn't settled. It seems to shift the Fermi level of so small a supercell, which can make its energy far too high. In a supercell of 50 atoms that repeats every 11.0 Å, the calculation gave 1.05 eV for the vacancy, against grey Sn (space group Fd-3m). A lone vacancy's energy in this crystal may be very different, so nothing here counts as a value. A learned potential (PET-OMat) gave DFT its first guess.", "The remaining notes are on the crystal's structure and ground state.", "The ground state's bands, in r²SCAN+rVV10, touch or overlap only slightly, and that functional can close a real gap."]}, "run_times": {"this_property": ["The learned potential PET-OMat, relaxations of a supercell with a vacancy (49 atoms, 1 defect position): 22 s on 16 vCPUs (Intel Xeon).", "r²SCAN+rVV10 relaxation in a fixed cell, 2 runs (18 k-points): 69 s (50 atoms, 4 steps) and 77 s (49 atoms, 5 steps) on 16 vCPUs (AMD EPYC).", "r²SCAN+rVV10 single point, 2 runs (5 atoms): 12 s (180 k-points) and 48 s (1,200 k-points) on 4 vCPUs (AMD EPYC).", "r²SCAN+rVV10 single point, 2 runs (49 atoms): 38 s (18 k-points) and 4.5 min (120 k-points) on 16 vCPUs (AMD EPYC).", "Together these used 2.2 vCPU-hours.", "Its runs, timed or not, include those on the perfect crystal, but not any shared ones behind its element's energy."]}}